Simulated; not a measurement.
{"formula": "SrCa2Pt7B2", "space_group": "R-3m", "property": "plasma frequency and Fermi velocity", "method": {"name": "r²SCAN", "program": "The DFT code and BoltzTraP2 26.3.1", "known_error": "In our tests on 28 metals, its plasma frequencies missed the measured ones by 13% in the median and were mostly too high, most of all in the magnets Fe and FeSn, at 1.7 and 2.6 times the measured."}, "notes": ["BoltzTraP2 interpolated the bands from 305 irreducible k-points. The sums over the Fermi surface are at 300 K, without spin–orbit coupling. The plasma frequency is Drude's, unscreened. All electrons are taken to have one mean free path λ, which isn't calculated. Correlations that make electrons heavier are left out."], "values": {"plasma_frequency_eV": 2.98, "rms_fermi_velocity_1e5_m_per_s": 5.38, "resistivity_times_mean_free_path_1e-16_ohm_m2": 32.2, "lowest_plasma_frequency_eV": 2.52, "highest_plasma_frequency_eV": 3.72, "resistivity_times_mean_free_path_along_best_axis_1e-16_ohm_m2": 23.1, "resistivity_times_mean_free_path_along_worst_axis_1e-16_ohm_m2": 40.0}, "structure": {"cell": {"a": 5.539, "c": 22.75}, "sites": [["Sr", "3a", 0, 0, 0], ["Ca", "6c", 0, 0, 0.1455], ["Pt", "3b", 0, 0, 0.5], ["Pt", "18h", 0.1655, 0.8345, 0.3996], ["B", "6c", 0, 0, 0.3312]], "relaxed_in": "r²SCAN", "starting_structure": "a calculated one from the Open Quantum Materials Database"}, "ground_state": {"method": "r²SCAN", "program": "dft", "energy_above_hull_meV_per_atom": 17, "magnetic_order": "none"}, "notes_on_the_results": {"notes": ["The plasma frequency is 2.52 eV in the ab plane and 3.72 along c, with a root mean square of 2.98. On their own k-mesh, these sums have 0.20 states per eV and atom at the Fermi level.", "The resistivity times λ is 40.0 × 10⁻¹⁶ Ω m² in the ab plane and 23.1 along c, with a harmonic mean of 32.2."]}, "run_times": {"this_property": ["r²SCAN single point with band energies (12 atoms, 245 k-points, bands at 48 k-points): 19 s on 4 vCPUs (AMD EPYC).", "r²SCAN single point with band energies, 4 runs (12 atoms, 245 k-points): from 13 s (bands at 132 k-points) to 28 s (bands at 320 k-points) on 16 vCPUs (AMD EPYC), summing to 79 s.", "BoltzTraP2, band interpolation and Boltzmann transport, 3 runs (12 atoms): from 6 s (5 bands, 132 irreducible k-points) to 7 s (8 bands, 305 irreducible k-points) on 4 vCPUs (AMD EPYC), summing to 20 s.", "Together these used 24 vCPU-minutes."]}}